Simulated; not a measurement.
{"formula": "Sr2CaTeO6", "space_group": "P2_1/c", "property": "surface energy and band edges", "of": {"face": "(0 1 0)", "termination": "O, with O at 0.43 Å and SrO at 1.38 Å beneath it as cut"}, "method": {"name": "r²SCAN on a slab, with HSE06 for the band edges that are marked so", "program": "dft", "known_error": "In our tests on ten faces, ionisation energies were on average 0.4 eV off in HSE06 and 0.8 in r²SCAN, and up to 1.1 and 1.7 too low (MgO), and seven faces' affinities 0.3 and 0.4 eV off on average, and up to 0.9 and 1.2; the surface energy is untested."}, "notes": ["The band edges are the crystal's own, and leave out the face's states in the gap.", "The cut isn't flat, but goes round some atoms.", "The slab is bare and stoichiometric. A learned potential (PET-OMat) chose its cut and starting positions, from which r²SCAN relaxed it, with its middle held. A reconstruction may have been missed.", "The values leave out spin–orbit coupling.", "The remaining notes are on the crystal's structure and ground state.", "The gap in r²SCAN is typically 20 to 30% too narrow, by our tests."], "caution": "Some of these results are doubtful; see the notes after them.", "structure": {"cell": {"a": 5.795, "b": 5.858, "c": 10.037, "beta": 125.04}, "sites": [["Sr", "4e", 0.258, 0.0362, 0.7499], ["Ca", "2a", 0, 0, 0], ["Te", "2d", 0.5, 0, 0.5], ["O", "4e", 0.1958, 0.0226, 0.2723], ["O", "4e", 0.273, 0.6927, 0.0379], ["O", "4e", 0.3551, 0.2342, 0.0435]], "relaxed_in": "r²SCAN", "starting_structure": "a measured one from the Crystallography Open Database", "slab": {"atoms": 60, "thickness_A": 17.6, "surface_cell": {"a": 5.79, "b": 8.22, "gamma": 90.2}}}, "values": {"surface_energy_J_per_m2": 1.34, "ionisation_energy_eV": 6.46, "electron_affinity_eV": 2.13, "ionisation_energy_hse06_eV": 7.22, "electron_affinity_hse06_eV": 1.83, "gap_at_face_eV": 3.07, "filled_surface_states_above_valence_top_eV": 0.65, "empty_surface_states_below_conduction_bottom_eV": 0.62, "tensile_surface_stress_averaged_over_directions_N_per_m": -0.6, "outer_atoms_move_out_from_slab_middle_A": {"O": -0.36}}, "ground_state": {"method": "r²SCAN", "program": "dft", "energy_above_hull_meV_per_atom": 0, "magnetic_order": "none"}, "notes_on_the_results": {"notes": ["The surface stress isn't converged with thickness: a thinner slab gives -0.2 N/m.", "The cut breaks 16.8 Sr–O (2.55 to 2.91 Å) and 8.4 Ca–O (2.28 to 2.30 Å) bonds per nm², besides 4.2 Sr–O (3.31 Å) contacts, for the two new faces together.", "Another cut of this face gives 1.44 J/m²."]}, "run_times": {"this_property": ["The learned potential PET-OMat, first guess at the structure, which DFT may not use (20 atoms): 7 s on 4 vCPUs (Intel Xeon).", "The learned potential PET-OMat, screening and relaxations of candidate slabs, 3 runs (at most 128 atoms): from 2.3 min (1 face) to 13 min (14 faces) on 16 vCPUs (AMD EPYC), summing to 18 min.", "r²SCAN single point, 12 runs (cell with vacuum): from 16 s (40 atoms, 9 k-points) to 47 s (60 atoms, 16 k-points) on 16 vCPUs (AMD EPYC), summing to 6.6 min.", "r²SCAN single point, 7 runs: from 16 s (20 atoms, 60 k-points) to 46 s (40 atoms, 6 k-points, cell with vacuum) on 4 vCPUs (AMD EPYC), summing to 3.7 min.", "r²SCAN relaxation in a fixed cell, 10 runs (cell with vacuum): from 23 s (40 atoms, 6 k-points, 5 steps) to 52 s (60 atoms, 9 k-points, 7 steps) on 16 vCPUs (AMD EPYC), summing to 6.1 min.", "r²SCAN single point with band energies, 5 runs (60 atoms, cell with vacuum): from 80 s (12 k-points, bands at 22 k-points) to 2.6 min (16 k-points, bands at 38 k-points) on 16 vCPUs (AMD EPYC), summing to 9.3 min.", "r²SCAN single point with band energies, 2 runs (20 atoms, 24 k-points, bands at 1 k-point): 11 to 12 s each on 4 vCPUs (AMD EPYC).", "HSE06 single point with band energies (20 atoms, 24 k-points, bands at 3 k-points): 24 s on 16 vCPUs (AMD EPYC).", "HSE06 single point, 5 runs (40 atoms, cell with vacuum): from 12 min to 14 min (both of those: 6 k-points) on 16 vCPUs (AMD EPYC), summing to 62 min.", "Together these used 28 vCPU-hours.", "These runs were for 5 cuts of its faces together."]}}